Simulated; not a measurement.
{"series": "on several surfaces: Al(iBu)₃ binds at X–H and loses iBu as isobutane", "what_changes": "the surface", "about": "These values are gathered from the members' own records, and the series may have further members that aren't given here. A pair of members is compared in the methods that have both. The methods disagree on it if two put it in opposite orders, each by more than any stated margin, and it's otherwise too close to tell if one is within that margin. Signs are counted likewise. A percentage is null where the mean size is within the margin. Agreement between methods doesn't show that they're right.", "quantities": [{"quantity": "the barrier from the lowest earlier minimum on the surface to the saddle, in eV", "methods_and_checks": [{"for": ["AlN(10-10), with one NH₂ on each top Al and one H on each top N", "hydroxylated α-Al₂O₃(0001), with 15.3 bridging OH per nm²"], "about": "Plane-wave PAW DFT on slabs in VASP 6.6.1, with no zero-point terms. A learned potential proposed the structures, r²SCAN+rVV10 converged them, and any other method is a single point on those. This sort of step missed our check against measurements. Against 4 measured apparent activation energies, of silanes with silica's OH and of water with Al–CH₃, with zero-point terms added, r²SCAN+rVV10 was off by 0.27 eV on average (31% of their mean size), and too low in 2. On the same structures the error was 0.26 eV (30%) in HSE06-D3(BJ), 0.28 eV (33%) in rev-vdW-DF2, 0.48 eV (56%) in RPBE. Of 5 differences over 0.3 eV between those cases, r²SCAN+rVV10 had the right sign in 3, and was off by 0.45 eV (55%) on average. One reference was measured in supercritical CO₂, and one is our slope through two measured rates. No barrier of a metal precursor, or on a nitride, was checked. As a rough test of energies, one molecule's ligand exchanges in r²SCAN+rVV10 released this share of a whole cycle's measured heat, which includes the film's condensation: 72% for Al₂O₃. These checks, and any counts of repeated searches, are from calculations in our DFT code, another code. On our DFT code's structures for 81 cases, VASP's barriers and energies differed from that code's by a mean 0.016 eV in r²SCAN+rVV10 (1.4% of their mean size), by 0.009 eV or less in HSE06-D3(BJ) and RPBE (under 1%), and by 0.031 eV in rev-vdW-DF2 (3%). In the 38 quickest of 64 cases that were repeated whole, r²SCAN+rVV10's values differed by a median 0.013 eV (1%). But three of those searches ended with another path or site, and had values up to fourfold, or 1.5 eV, apart. RPBE has no dispersion term, so can put a state that dispersion binds, as it does a large adsorbed molecule, far too high. The methods' agreement is therefore also counted without it."}, {"for": ["Si(100)-(2×1), with one H on each dimer atom"], "about": "Plane-wave PAW DFT on slabs in VASP 6.6.1, with no zero-point terms. A learned potential proposed the structures, r²SCAN+rVV10 converged them, and any other method is a single point on those. This sort of step hasn't been checked against measurements. Where 17 of our saddles' energies from the gas were set against experiments, mostly for small molecules on silicon and metals, r²SCAN+rVV10 was off by 0.38 eV on average (70% of their mean size), and too low in 16. On the same structures the error was 0.30 eV (55%) in rev-vdW-DF2, 0.28 eV (51%) in RPBE. These checks, and any counts of repeated searches, are from calculations in our DFT code, another code. On our DFT code's structures for 81 cases, VASP's barriers and energies differed from that code's by a mean 0.016 eV in r²SCAN+rVV10 (1.4% of their mean size), by 0.009 eV or less in HSE06-D3(BJ) and RPBE (under 1%), and by 0.031 eV in rev-vdW-DF2 (3%). In the 38 quickest of 64 cases that were repeated whole, r²SCAN+rVV10's values differed by a median 0.013 eV (1%). But three of those searches ended with another path or site, and had values up to fourfold, or 1.5 eV, apart. RPBE has no dispersion term, so can put a state that dispersion binds, as it does a large adsorbed molecule, far too high. The methods' agreement is therefore also counted without it. A value “on a cluster” is a hybrid's on the slab, corrected to the named method on a cluster that is cut from it, and so isn't independent of that hybrid's."}, {"for": ["α-cristobalite SiO₂(101) with 4.9 single silanols per nm²", "β-Si₃N₄(0001) with 6.0 NH₂ and 6.0 NH per nm²"], "about": "Plane-wave PAW DFT on slabs in VASP 6.6.1, with no zero-point terms. A learned potential proposed the structures, r²SCAN+rVV10 converged them, and any other method is a single point on those. This sort of step missed our check against measurements. Against 4 measured apparent activation energies, of silanes with silica's OH and of water with Al–CH₃, with zero-point terms added, r²SCAN+rVV10 was off by 0.27 eV on average (31% of their mean size), and too low in 2. On the same structures the error was 0.26 eV (30%) in HSE06-D3(BJ), 0.28 eV (33%) in rev-vdW-DF2, 0.48 eV (56%) in RPBE. Of 5 differences over 0.3 eV between those cases, r²SCAN+rVV10 had the right sign in 3, and was off by 0.45 eV (55%) on average. One reference was measured in supercritical CO₂, and one is our slope through two measured rates. No barrier of a metal precursor, or on a nitride, was checked. As a rough test of energies, one molecule's ligand exchanges in r²SCAN+rVV10 released this share of a whole cycle's measured heat, which includes the film's condensation: 72% for Al₂O₃. These checks, and any counts of repeated searches, are from calculations in our DFT code, another code. On our DFT code's structures for 81 cases, VASP's barriers and energies differed from that code's by a mean 0.016 eV in r²SCAN+rVV10 (1.4% of their mean size), by 0.009 eV or less in HSE06-D3(BJ) and RPBE (under 1%), and by 0.031 eV in rev-vdW-DF2 (3%). In the 38 quickest of 64 cases that were repeated whole, r²SCAN+rVV10's values differed by a median 0.013 eV (1%). But three of those searches ended with another path or site, and had values up to fourfold, or 1.5 eV, apart. RPBE has no dispersion term, so can put a state that dispersion binds, as it does a large adsorbed molecule, far too high. The methods' agreement is therefore also counted without it. A value “on a cluster” is a hybrid's on the slab, corrected to the named method on a cluster that is cut from it, and so isn't independent of that hybrid's."}], "members": [{"member": "AlN(10-10), with one NH₂ on each top Al and one H on each top N", "note": "Its own record lists a doubt.", "r²SCAN+rVV10": 1.15, "HSE06-D3(BJ)": 1.21, "rev-vdW-DF2": 1.09, "RPBE": 1.08}, {"member": "Si(100)-(2×1), with one H on each dimer atom", "note": "Its own record lists a doubt.", "r²SCAN+rVV10": 0.9, "HSE06-D3(BJ)": 0.93, "rev-vdW-DF2": 0.85, "RPBE": 1.03, "ωB97M-V on a cluster": 1.26}, {"member": "hydroxylated α-Al₂O₃(0001), with 15.3 bridging OH per nm²", "r²SCAN+rVV10": 0.81, "HSE06-D3(BJ)": 0.85, "rev-vdW-DF2": 0.78, "RPBE": 0.96}, {"member": "α-cristobalite SiO₂(101) with 4.9 single silanols per nm²", "r²SCAN+rVV10": 0.51, "HSE06-D3(BJ)": 0.52, "rev-vdW-DF2": 0.49, "RPBE": 0.41, "ωB97M-V on a cluster": 0.63}, {"member": "β-Si₃N₄(0001) with 6.0 NH₂ and 6.0 NH per nm²", "r²SCAN+rVV10": 1.3, "HSE06-D3(BJ)": 1.33, "rev-vdW-DF2": 1.23, "RPBE": 1.17, "ωB97M-V on a cluster": 1.49}], "agreement": {"margin": 0.03, "all methods but RPBE and ωB97M-V on a cluster": {"on_each_member's_sign": {"agree": 5, "disagree": 0}, "on_each_pair's_order": {"agree": 10, "disagree": 0}}, "all methods": {"on_each_member's_sign": {"agree": 5, "disagree": 0}, "on_each_pair's_order": {"agree": 10, "disagree": 0}}, "HSE06-D3(BJ) against r²SCAN+rVV10": {"on_each_member's_sign": {"agree": 5, "disagree": 0}, "on_each_pair's_order": {"agree": 10, "disagree": 0}, "mean_difference": 0.034, "mean_absolute_difference_as_percent_of_the_mean_size": 3.6, "mean_absolute_difference_in_changes_between_members_as_percent_of_their_mean_size": 5.7}, "rev-vdW-DF2 against r²SCAN+rVV10": {"on_each_member's_sign": {"agree": 5, "disagree": 0}, "on_each_pair's_order": {"agree": 10, "disagree": 0}, "mean_difference": -0.046, "mean_absolute_difference_as_percent_of_the_mean_size": 4.9, "mean_absolute_difference_in_changes_between_members_as_percent_of_their_mean_size": 6.8}, "RPBE against r²SCAN+rVV10": {"on_each_member's_sign": {"agree": 5, "disagree": 0}, "on_each_pair's_order": {"agree": 10, "disagree": 0}, "mean_difference": -0.004, "mean_absolute_difference_as_percent_of_the_mean_size": 12.4, "mean_absolute_difference_in_changes_between_members_as_percent_of_their_mean_size": 41.1}, "ωB97M-V on a cluster against r²SCAN+rVV10": {"on_each_member's_sign": {"agree": 3, "disagree": 0}, "on_each_pair's_order": {"agree": 3, "disagree": 0}, "mean_difference": 0.223, "mean_absolute_difference_as_percent_of_the_mean_size": 24.7, "mean_absolute_difference_in_changes_between_members_as_percent_of_their_mean_size": 30.4}}}, {"quantity": "the largest rise on the whole way from the reactants to the products, any desorption included, in eV", "methods_and_checks": [{"for": ["AlN(10-10), with one NH₂ on each top Al and one H on each top N", "hydroxylated α-Al₂O₃(0001), with 15.3 bridging OH per nm²"], "about": "Plane-wave PAW DFT on slabs in VASP 6.6.1, with no zero-point terms. A learned potential proposed the structures, r²SCAN+rVV10 converged them, and any other method is a single point on those. This sort of step missed our check against measurements. Against 4 measured apparent activation energies, of silanes with silica's OH and of water with Al–CH₃, with zero-point terms added, r²SCAN+rVV10 was off by 0.27 eV on average (31% of their mean size), and too low in 2. On the same structures the error was 0.26 eV (30%) in HSE06-D3(BJ), 0.28 eV (33%) in rev-vdW-DF2, 0.48 eV (56%) in RPBE. Of 5 differences over 0.3 eV between those cases, r²SCAN+rVV10 had the right sign in 3, and was off by 0.45 eV (55%) on average. One reference was measured in supercritical CO₂, and one is our slope through two measured rates. No barrier of a metal precursor, or on a nitride, was checked. As a rough test of energies, one molecule's ligand exchanges in r²SCAN+rVV10 released this share of a whole cycle's measured heat, which includes the film's condensation: 72% for Al₂O₃. These checks, and any counts of repeated searches, are from calculations in our DFT code, another code. On our DFT code's structures for 81 cases, VASP's barriers and energies differed from that code's by a mean 0.016 eV in r²SCAN+rVV10 (1.4% of their mean size), by 0.009 eV or less in HSE06-D3(BJ) and RPBE (under 1%), and by 0.031 eV in rev-vdW-DF2 (3%). In the 38 quickest of 64 cases that were repeated whole, r²SCAN+rVV10's values differed by a median 0.013 eV (1%). But three of those searches ended with another path or site, and had values up to fourfold, or 1.5 eV, apart. RPBE has no dispersion term, so can put a state that dispersion binds, as it does a large adsorbed molecule, far too high. The methods' agreement is therefore also counted without it."}, {"for": ["Si(100)-(2×1), with one H on each dimer atom"], "about": "Plane-wave PAW DFT on slabs in VASP 6.6.1, with no zero-point terms. A learned potential proposed the structures, r²SCAN+rVV10 converged them, and any other method is a single point on those. This sort of step hasn't been checked against measurements. Where 17 of our saddles' energies from the gas were set against experiments, mostly for small molecules on silicon and metals, r²SCAN+rVV10 was off by 0.38 eV on average (70% of their mean size), and too low in 16. On the same structures the error was 0.30 eV (55%) in rev-vdW-DF2, 0.28 eV (51%) in RPBE. These checks, and any counts of repeated searches, are from calculations in our DFT code, another code. On our DFT code's structures for 81 cases, VASP's barriers and energies differed from that code's by a mean 0.016 eV in r²SCAN+rVV10 (1.4% of their mean size), by 0.009 eV or less in HSE06-D3(BJ) and RPBE (under 1%), and by 0.031 eV in rev-vdW-DF2 (3%). In the 38 quickest of 64 cases that were repeated whole, r²SCAN+rVV10's values differed by a median 0.013 eV (1%). But three of those searches ended with another path or site, and had values up to fourfold, or 1.5 eV, apart. RPBE has no dispersion term, so can put a state that dispersion binds, as it does a large adsorbed molecule, far too high. The methods' agreement is therefore also counted without it. A value “on a cluster” is a hybrid's on the slab, corrected to the named method on a cluster that is cut from it, and so isn't independent of that hybrid's."}, {"for": ["α-cristobalite SiO₂(101) with 4.9 single silanols per nm²", "β-Si₃N₄(0001) with 6.0 NH₂ and 6.0 NH per nm²"], "about": "Plane-wave PAW DFT on slabs in VASP 6.6.1, with no zero-point terms. A learned potential proposed the structures, r²SCAN+rVV10 converged them, and any other method is a single point on those. This sort of step missed our check against measurements. Against 4 measured apparent activation energies, of silanes with silica's OH and of water with Al–CH₃, with zero-point terms added, r²SCAN+rVV10 was off by 0.27 eV on average (31% of their mean size), and too low in 2. On the same structures the error was 0.26 eV (30%) in HSE06-D3(BJ), 0.28 eV (33%) in rev-vdW-DF2, 0.48 eV (56%) in RPBE. Of 5 differences over 0.3 eV between those cases, r²SCAN+rVV10 had the right sign in 3, and was off by 0.45 eV (55%) on average. One reference was measured in supercritical CO₂, and one is our slope through two measured rates. No barrier of a metal precursor, or on a nitride, was checked. As a rough test of energies, one molecule's ligand exchanges in r²SCAN+rVV10 released this share of a whole cycle's measured heat, which includes the film's condensation: 72% for Al₂O₃. These checks, and any counts of repeated searches, are from calculations in our DFT code, another code. On our DFT code's structures for 81 cases, VASP's barriers and energies differed from that code's by a mean 0.016 eV in r²SCAN+rVV10 (1.4% of their mean size), by 0.009 eV or less in HSE06-D3(BJ) and RPBE (under 1%), and by 0.031 eV in rev-vdW-DF2 (3%). In the 38 quickest of 64 cases that were repeated whole, r²SCAN+rVV10's values differed by a median 0.013 eV (1%). But three of those searches ended with another path or site, and had values up to fourfold, or 1.5 eV, apart. RPBE has no dispersion term, so can put a state that dispersion binds, as it does a large adsorbed molecule, far too high. The methods' agreement is therefore also counted without it. A value “on a cluster” is a hybrid's on the slab, corrected to the named method on a cluster that is cut from it, and so isn't independent of that hybrid's."}], "members": [{"member": "AlN(10-10), with one NH₂ on each top Al and one H on each top N", "note": "Its own record lists a doubt.", "r²SCAN+rVV10": 1.15, "HSE06-D3(BJ)": 1.21, "rev-vdW-DF2": 1.09, "RPBE": 1.54}, {"member": "Si(100)-(2×1), with one H on each dimer atom", "note": "Its own record lists a doubt.", "r²SCAN+rVV10": 0.9, "HSE06-D3(BJ)": 0.93, "rev-vdW-DF2": 0.85, "RPBE": 1.65, "ωB97M-V on a cluster": 1.26}, {"member": "hydroxylated α-Al₂O₃(0001), with 15.3 bridging OH per nm²", "r²SCAN+rVV10": 0.81, "HSE06-D3(BJ)": 0.85, "rev-vdW-DF2": 0.78, "RPBE": 1.55}, {"member": "α-cristobalite SiO₂(101) with 4.9 single silanols per nm²", "r²SCAN+rVV10": 0.51, "HSE06-D3(BJ)": 0.52, "rev-vdW-DF2": 0.49, "RPBE": 0.73, "ωB97M-V on a cluster": 0.63}, {"member": "β-Si₃N₄(0001) with 6.0 NH₂ and 6.0 NH per nm²", "r²SCAN+rVV10": 1.3, "HSE06-D3(BJ)": 1.33, "rev-vdW-DF2": 1.23, "RPBE": 1.27, "ωB97M-V on a cluster": 1.49}], "agreement": {"margin": 0.03, "all methods but RPBE and ωB97M-V on a cluster": {"on_each_member's_sign": {"agree": 5, "disagree": 0}, "on_each_pair's_order": {"agree": 10, "disagree": 0}}, "all methods": {"on_each_member's_sign": {"agree": 5, "disagree": 0}, "on_each_pair's_order": {"agree": 5, "disagree": 4, "too_close_to_tell": 1}}, "HSE06-D3(BJ) against r²SCAN+rVV10": {"on_each_member's_sign": {"agree": 5, "disagree": 0}, "on_each_pair's_order": {"agree": 10, "disagree": 0}, "mean_difference": 0.034, "mean_absolute_difference_as_percent_of_the_mean_size": 3.6, "mean_absolute_difference_in_changes_between_members_as_percent_of_their_mean_size": 5.7}, "rev-vdW-DF2 against r²SCAN+rVV10": {"on_each_member's_sign": {"agree": 5, "disagree": 0}, "on_each_pair's_order": {"agree": 10, "disagree": 0}, "mean_difference": -0.046, "mean_absolute_difference_as_percent_of_the_mean_size": 4.9, "mean_absolute_difference_in_changes_between_members_as_percent_of_their_mean_size": 6.8}, "RPBE against r²SCAN+rVV10": {"on_each_member's_sign": {"agree": 5, "disagree": 0}, "on_each_pair's_order": {"agree": 5, "disagree": 4, "too_close_to_tell": 1}, "mean_difference": 0.414, "mean_absolute_difference_as_percent_of_the_mean_size": 45.6, "mean_absolute_difference_in_changes_between_members_as_percent_of_their_mean_size": 108.3}, "ωB97M-V on a cluster against r²SCAN+rVV10": {"on_each_member's_sign": {"agree": 3, "disagree": 0}, "on_each_pair's_order": {"agree": 3, "disagree": 0}, "mean_difference": 0.223, "mean_absolute_difference_as_percent_of_the_mean_size": 24.7, "mean_absolute_difference_in_changes_between_members_as_percent_of_their_mean_size": 30.4}}}, {"quantity": "the saddle's energy from the gas, in eV", "methods_and_checks": [{"for": ["AlN(10-10), with one NH₂ on each top Al and one H on each top N", "hydroxylated α-Al₂O₃(0001), with 15.3 bridging OH per nm²"], "about": "Plane-wave PAW DFT on slabs in VASP 6.6.1, with no zero-point terms. A learned potential proposed the structures, r²SCAN+rVV10 converged them, and any other method is a single point on those. This sort of step missed our check against measurements. Against 4 measured apparent activation energies, of silanes with silica's OH and of water with Al–CH₃, with zero-point terms added, r²SCAN+rVV10 was off by 0.27 eV on average (31% of their mean size), and too low in 2. On the same structures the error was 0.26 eV (30%) in HSE06-D3(BJ), 0.28 eV (33%) in rev-vdW-DF2, 0.48 eV (56%) in RPBE. Of 5 differences over 0.3 eV between those cases, r²SCAN+rVV10 had the right sign in 3, and was off by 0.45 eV (55%) on average. One reference was measured in supercritical CO₂, and one is our slope through two measured rates. No barrier of a metal precursor, or on a nitride, was checked. As a rough test of energies, one molecule's ligand exchanges in r²SCAN+rVV10 released this share of a whole cycle's measured heat, which includes the film's condensation: 72% for Al₂O₃. These checks, and any counts of repeated searches, are from calculations in our DFT code, another code. On our DFT code's structures for 81 cases, VASP's barriers and energies differed from that code's by a mean 0.016 eV in r²SCAN+rVV10 (1.4% of their mean size), by 0.009 eV or less in HSE06-D3(BJ) and RPBE (under 1%), and by 0.031 eV in rev-vdW-DF2 (3%). In the 38 quickest of 64 cases that were repeated whole, r²SCAN+rVV10's values differed by a median 0.013 eV (1%). But three of those searches ended with another path or site, and had values up to fourfold, or 1.5 eV, apart. RPBE has no dispersion term, so can put a state that dispersion binds, as it does a large adsorbed molecule, far too high. The methods' agreement is therefore also counted without it."}, {"for": ["Si(100)-(2×1), with one H on each dimer atom"], "about": "Plane-wave PAW DFT on slabs in VASP 6.6.1, with no zero-point terms. A learned potential proposed the structures, r²SCAN+rVV10 converged them, and any other method is a single point on those. This sort of step hasn't been checked against measurements. Where 17 of our saddles' energies from the gas were set against experiments, mostly for small molecules on silicon and metals, r²SCAN+rVV10 was off by 0.38 eV on average (70% of their mean size), and too low in 16. On the same structures the error was 0.30 eV (55%) in rev-vdW-DF2, 0.28 eV (51%) in RPBE. These checks, and any counts of repeated searches, are from calculations in our DFT code, another code. On our DFT code's structures for 81 cases, VASP's barriers and energies differed from that code's by a mean 0.016 eV in r²SCAN+rVV10 (1.4% of their mean size), by 0.009 eV or less in HSE06-D3(BJ) and RPBE (under 1%), and by 0.031 eV in rev-vdW-DF2 (3%). In the 38 quickest of 64 cases that were repeated whole, r²SCAN+rVV10's values differed by a median 0.013 eV (1%). But three of those searches ended with another path or site, and had values up to fourfold, or 1.5 eV, apart. RPBE has no dispersion term, so can put a state that dispersion binds, as it does a large adsorbed molecule, far too high. The methods' agreement is therefore also counted without it. A value “on a cluster” is a hybrid's on the slab, corrected to the named method on a cluster that is cut from it, and so isn't independent of that hybrid's."}, {"for": ["α-cristobalite SiO₂(101) with 4.9 single silanols per nm²", "β-Si₃N₄(0001) with 6.0 NH₂ and 6.0 NH per nm²"], "about": "Plane-wave PAW DFT on slabs in VASP 6.6.1, with no zero-point terms. A learned potential proposed the structures, r²SCAN+rVV10 converged them, and any other method is a single point on those. This sort of step missed our check against measurements. Against 4 measured apparent activation energies, of silanes with silica's OH and of water with Al–CH₃, with zero-point terms added, r²SCAN+rVV10 was off by 0.27 eV on average (31% of their mean size), and too low in 2. On the same structures the error was 0.26 eV (30%) in HSE06-D3(BJ), 0.28 eV (33%) in rev-vdW-DF2, 0.48 eV (56%) in RPBE. Of 5 differences over 0.3 eV between those cases, r²SCAN+rVV10 had the right sign in 3, and was off by 0.45 eV (55%) on average. One reference was measured in supercritical CO₂, and one is our slope through two measured rates. No barrier of a metal precursor, or on a nitride, was checked. As a rough test of energies, one molecule's ligand exchanges in r²SCAN+rVV10 released this share of a whole cycle's measured heat, which includes the film's condensation: 72% for Al₂O₃. These checks, and any counts of repeated searches, are from calculations in our DFT code, another code. On our DFT code's structures for 81 cases, VASP's barriers and energies differed from that code's by a mean 0.016 eV in r²SCAN+rVV10 (1.4% of their mean size), by 0.009 eV or less in HSE06-D3(BJ) and RPBE (under 1%), and by 0.031 eV in rev-vdW-DF2 (3%). In the 38 quickest of 64 cases that were repeated whole, r²SCAN+rVV10's values differed by a median 0.013 eV (1%). But three of those searches ended with another path or site, and had values up to fourfold, or 1.5 eV, apart. RPBE has no dispersion term, so can put a state that dispersion binds, as it does a large adsorbed molecule, far too high. The methods' agreement is therefore also counted without it. A value “on a cluster” is a hybrid's on the slab, corrected to the named method on a cluster that is cut from it, and so isn't independent of that hybrid's."}], "members": [{"member": "AlN(10-10), with one NH₂ on each top Al and one H on each top N", "note": "Its own record lists a doubt.", "r²SCAN+rVV10": -0.89, "HSE06-D3(BJ)": -0.92, "rev-vdW-DF2": -0.69, "RPBE": 1.54}, {"member": "Si(100)-(2×1), with one H on each dimer atom", "note": "Its own record lists a doubt.", "r²SCAN+rVV10": 0.05, "HSE06-D3(BJ)": -0.08, "rev-vdW-DF2": -0.01, "RPBE": 1.65, "ωB97M-V on a cluster": 0.28}, {"member": "hydroxylated α-Al₂O₃(0001), with 15.3 bridging OH per nm²", "r²SCAN+rVV10": -1.03, "HSE06-D3(BJ)": -1.1, "rev-vdW-DF2": -0.81, "RPBE": 1.55}, {"member": "α-cristobalite SiO₂(101) with 4.9 single silanols per nm²", "r²SCAN+rVV10": -0.96, "HSE06-D3(BJ)": -0.96, "rev-vdW-DF2": -0.77, "RPBE": 0.73, "ωB97M-V on a cluster": -0.87}, {"member": "β-Si₃N₄(0001) with 6.0 NH₂ and 6.0 NH per nm²", "r²SCAN+rVV10": -0.52, "HSE06-D3(BJ)": -0.53, "rev-vdW-DF2": -0.36, "RPBE": 1.27, "ωB97M-V on a cluster": -0.36}], "agreement": {"margin": 0.03, "all methods but RPBE and ωB97M-V on a cluster": {"on_each_member's_sign": {"agree": 4, "disagree": 1}, "on_each_pair's_order": {"agree": 10, "disagree": 0}}, "all methods": {"on_each_member's_sign": {"agree": 0, "disagree": 5}, "on_each_pair's_order": {"agree": 6, "disagree": 3, "too_close_to_tell": 1}}, "HSE06-D3(BJ) against r²SCAN+rVV10": {"on_each_member's_sign": {"agree": 4, "disagree": 1}, "on_each_pair's_order": {"agree": 10, "disagree": 0}, "mean_difference": -0.048, "mean_absolute_difference_as_percent_of_the_mean_size": 7.0, "mean_absolute_difference_in_changes_between_members_as_percent_of_their_mean_size": 12.3}, "rev-vdW-DF2 against r²SCAN+rVV10": {"on_each_member's_sign": {"agree": 4, "disagree": 0, "too_close_to_tell": 1}, "on_each_pair's_order": {"agree": 10, "disagree": 0}, "mean_difference": 0.142, "mean_absolute_difference_as_percent_of_the_mean_size": 24.1, "mean_absolute_difference_in_changes_between_members_as_percent_of_their_mean_size": 23.1}, "RPBE against r²SCAN+rVV10": {"on_each_member's_sign": {"agree": 1, "disagree": 4}, "on_each_pair's_order": {"agree": 6, "disagree": 3, "too_close_to_tell": 1}, "mean_difference": 2.02, "mean_absolute_difference_as_percent_of_the_mean_size": 292.5, "mean_absolute_difference_in_changes_between_members_as_percent_of_their_mean_size": 103.8}, "ωB97M-V on a cluster against r²SCAN+rVV10": {"on_each_member's_sign": {"agree": 3, "disagree": 0}, "on_each_pair's_order": {"agree": 3, "disagree": 0}, "mean_difference": 0.16, "mean_absolute_difference_as_percent_of_the_mean_size": 31.4, "mean_absolute_difference_in_changes_between_members_as_percent_of_their_mean_size": 13.9}}}, {"quantity": "the adsorption energy, in eV", "methods_and_checks": [{"for": ["AlN(10-10), with one NH₂ on each top Al and one H on each top N", "hydroxylated α-Al₂O₃(0001), with 15.3 bridging OH per nm²"], "about": "Plane-wave PAW DFT on slabs in VASP 6.6.1, with no zero-point terms. A learned potential proposed the structures, r²SCAN+rVV10 converged them, and any other method is a single point on those. This sort of step missed our check against measurements. Against 4 measured apparent activation energies, of silanes with silica's OH and of water with Al–CH₃, with zero-point terms added, r²SCAN+rVV10 was off by 0.27 eV on average (31% of their mean size), and too low in 2. On the same structures the error was 0.26 eV (30%) in HSE06-D3(BJ), 0.28 eV (33%) in rev-vdW-DF2, 0.48 eV (56%) in RPBE. Of 5 differences over 0.3 eV between those cases, r²SCAN+rVV10 had the right sign in 3, and was off by 0.45 eV (55%) on average. One reference was measured in supercritical CO₂, and one is our slope through two measured rates. No barrier of a metal precursor, or on a nitride, was checked. As a rough test of energies, one molecule's ligand exchanges in r²SCAN+rVV10 released this share of a whole cycle's measured heat, which includes the film's condensation: 72% for Al₂O₃. These checks, and any counts of repeated searches, are from calculations in our DFT code, another code. On our DFT code's structures for 81 cases, VASP's barriers and energies differed from that code's by a mean 0.016 eV in r²SCAN+rVV10 (1.4% of their mean size), by 0.009 eV or less in HSE06-D3(BJ) and RPBE (under 1%), and by 0.031 eV in rev-vdW-DF2 (3%). In the 38 quickest of 64 cases that were repeated whole, r²SCAN+rVV10's values differed by a median 0.013 eV (1%). But three of those searches ended with another path or site, and had values up to fourfold, or 1.5 eV, apart. RPBE has no dispersion term, so can put a state that dispersion binds, as it does a large adsorbed molecule, far too high. The methods' agreement is therefore also counted without it."}, {"for": ["Si(100)-(2×1), with one H on each dimer atom"], "about": "Plane-wave PAW DFT on slabs in VASP 6.6.1, with no zero-point terms. A learned potential proposed the structures, r²SCAN+rVV10 converged them, and any other method is a single point on those. This sort of step hasn't been checked against measurements. Where 17 of our saddles' energies from the gas were set against experiments, mostly for small molecules on silicon and metals, r²SCAN+rVV10 was off by 0.38 eV on average (70% of their mean size), and too low in 16. On the same structures the error was 0.30 eV (55%) in rev-vdW-DF2, 0.28 eV (51%) in RPBE. These checks, and any counts of repeated searches, are from calculations in our DFT code, another code. On our DFT code's structures for 81 cases, VASP's barriers and energies differed from that code's by a mean 0.016 eV in r²SCAN+rVV10 (1.4% of their mean size), by 0.009 eV or less in HSE06-D3(BJ) and RPBE (under 1%), and by 0.031 eV in rev-vdW-DF2 (3%). In the 38 quickest of 64 cases that were repeated whole, r²SCAN+rVV10's values differed by a median 0.013 eV (1%). But three of those searches ended with another path or site, and had values up to fourfold, or 1.5 eV, apart. RPBE has no dispersion term, so can put a state that dispersion binds, as it does a large adsorbed molecule, far too high. The methods' agreement is therefore also counted without it. A value “on a cluster” is a hybrid's on the slab, corrected to the named method on a cluster that is cut from it, and so isn't independent of that hybrid's."}, {"for": ["α-cristobalite SiO₂(101) with 4.9 single silanols per nm²", "β-Si₃N₄(0001) with 6.0 NH₂ and 6.0 NH per nm²"], "about": "Plane-wave PAW DFT on slabs in VASP 6.6.1, with no zero-point terms. A learned potential proposed the structures, r²SCAN+rVV10 converged them, and any other method is a single point on those. This sort of step missed our check against measurements. Against 4 measured apparent activation energies, of silanes with silica's OH and of water with Al–CH₃, with zero-point terms added, r²SCAN+rVV10 was off by 0.27 eV on average (31% of their mean size), and too low in 2. On the same structures the error was 0.26 eV (30%) in HSE06-D3(BJ), 0.28 eV (33%) in rev-vdW-DF2, 0.48 eV (56%) in RPBE. Of 5 differences over 0.3 eV between those cases, r²SCAN+rVV10 had the right sign in 3, and was off by 0.45 eV (55%) on average. One reference was measured in supercritical CO₂, and one is our slope through two measured rates. No barrier of a metal precursor, or on a nitride, was checked. As a rough test of energies, one molecule's ligand exchanges in r²SCAN+rVV10 released this share of a whole cycle's measured heat, which includes the film's condensation: 72% for Al₂O₃. These checks, and any counts of repeated searches, are from calculations in our DFT code, another code. On our DFT code's structures for 81 cases, VASP's barriers and energies differed from that code's by a mean 0.016 eV in r²SCAN+rVV10 (1.4% of their mean size), by 0.009 eV or less in HSE06-D3(BJ) and RPBE (under 1%), and by 0.031 eV in rev-vdW-DF2 (3%). In the 38 quickest of 64 cases that were repeated whole, r²SCAN+rVV10's values differed by a median 0.013 eV (1%). But three of those searches ended with another path or site, and had values up to fourfold, or 1.5 eV, apart. RPBE has no dispersion term, so can put a state that dispersion binds, as it does a large adsorbed molecule, far too high. The methods' agreement is therefore also counted without it. A value “on a cluster” is a hybrid's on the slab, corrected to the named method on a cluster that is cut from it, and so isn't independent of that hybrid's."}], "members": [{"member": "AlN(10-10), with one NH₂ on each top Al and one H on each top N", "note": "Its own record lists a doubt.", "r²SCAN+rVV10": -2.03, "HSE06-D3(BJ)": -2.12, "rev-vdW-DF2": -1.79, "RPBE": 0.46}, {"member": "Si(100)-(2×1), with one H on each dimer atom", "note": "Its own record lists a doubt.", "r²SCAN+rVV10": -0.86, "HSE06-D3(BJ)": -1.01, "rev-vdW-DF2": -0.86, "RPBE": 0.62, "ωB97M-V on a cluster": -0.98}, {"member": "hydroxylated α-Al₂O₃(0001), with 15.3 bridging OH per nm²", "r²SCAN+rVV10": -1.85, "HSE06-D3(BJ)": -1.95, "rev-vdW-DF2": -1.59, "RPBE": 0.58}, {"member": "α-cristobalite SiO₂(101) with 4.9 single silanols per nm²", "r²SCAN+rVV10": -1.47, "HSE06-D3(BJ)": -1.48, "rev-vdW-DF2": -1.26, "RPBE": 0.32, "ωB97M-V on a cluster": -1.5}, {"member": "β-Si₃N₄(0001) with 6.0 NH₂ and 6.0 NH per nm²", "r²SCAN+rVV10": -1.82, "HSE06-D3(BJ)": -1.87, "rev-vdW-DF2": -1.59, "RPBE": 0.09, "ωB97M-V on a cluster": -1.85}], "agreement": {"margin": 0.03, "all methods but RPBE and ωB97M-V on a cluster": {"on_each_member's_sign": {"agree": 5, "disagree": 0}, "on_each_pair's_order": {"agree": 9, "disagree": 0, "too_close_to_tell": 1}}, "all methods": {"on_each_member's_sign": {"agree": 0, "disagree": 5}, "on_each_pair's_order": {"agree": 6, "disagree": 4}}, "HSE06-D3(BJ) against r²SCAN+rVV10": {"on_each_member's_sign": {"agree": 5, "disagree": 0}, "on_each_pair's_order": {"agree": 9, "disagree": 0, "too_close_to_tell": 1}, "mean_difference": -0.08, "mean_absolute_difference_as_percent_of_the_mean_size": 5.0, "mean_absolute_difference_in_changes_between_members_as_percent_of_their_mean_size": 12.1}, "rev-vdW-DF2 against r²SCAN+rVV10": {"on_each_member's_sign": {"agree": 5, "disagree": 0}, "on_each_pair's_order": {"agree": 9, "disagree": 0, "too_close_to_tell": 1}, "mean_difference": 0.188, "mean_absolute_difference_as_percent_of_the_mean_size": 11.7, "mean_absolute_difference_in_changes_between_members_as_percent_of_their_mean_size": 20.2}, "RPBE against r²SCAN+rVV10": {"on_each_member's_sign": {"agree": 0, "disagree": 5}, "on_each_pair's_order": {"agree": 6, "disagree": 3, "too_close_to_tell": 1}, "mean_difference": 2.02, "mean_absolute_difference_as_percent_of_the_mean_size": 125.8, "mean_absolute_difference_in_changes_between_members_as_percent_of_their_mean_size": 97.8}, "ωB97M-V on a cluster against r²SCAN+rVV10": {"on_each_member's_sign": {"agree": 3, "disagree": 0}, "on_each_pair's_order": {"agree": 3, "disagree": 0}, "mean_difference": -0.06, "mean_absolute_difference_as_percent_of_the_mean_size": 4.3, "mean_absolute_difference_in_changes_between_members_as_percent_of_their_mean_size": 9.4}}}, {"quantity": "the reaction energy, in eV", "methods_and_checks": [{"for": ["AlN(10-10), with one NH₂ on each top Al and one H on each top N", "hydroxylated α-Al₂O₃(0001), with 15.3 bridging OH per nm²"], "about": "Plane-wave PAW DFT on slabs in VASP 6.6.1, with no zero-point terms. A learned potential proposed the structures, r²SCAN+rVV10 converged them, and any other method is a single point on those. This sort of step missed our check against measurements. Against 4 measured apparent activation energies, of silanes with silica's OH and of water with Al–CH₃, with zero-point terms added, r²SCAN+rVV10 was off by 0.27 eV on average (31% of their mean size), and too low in 2. On the same structures the error was 0.26 eV (30%) in HSE06-D3(BJ), 0.28 eV (33%) in rev-vdW-DF2, 0.48 eV (56%) in RPBE. Of 5 differences over 0.3 eV between those cases, r²SCAN+rVV10 had the right sign in 3, and was off by 0.45 eV (55%) on average. One reference was measured in supercritical CO₂, and one is our slope through two measured rates. No barrier of a metal precursor, or on a nitride, was checked. As a rough test of energies, one molecule's ligand exchanges in r²SCAN+rVV10 released this share of a whole cycle's measured heat, which includes the film's condensation: 72% for Al₂O₃. These checks, and any counts of repeated searches, are from calculations in our DFT code, another code. On our DFT code's structures for 81 cases, VASP's barriers and energies differed from that code's by a mean 0.016 eV in r²SCAN+rVV10 (1.4% of their mean size), by 0.009 eV or less in HSE06-D3(BJ) and RPBE (under 1%), and by 0.031 eV in rev-vdW-DF2 (3%). In the 38 quickest of 64 cases that were repeated whole, r²SCAN+rVV10's values differed by a median 0.013 eV (1%). But three of those searches ended with another path or site, and had values up to fourfold, or 1.5 eV, apart. RPBE has no dispersion term, so can put a state that dispersion binds, as it does a large adsorbed molecule, far too high. The methods' agreement is therefore also counted without it."}, {"for": ["Si(100)-(2×1), with one H on each dimer atom"], "about": "Plane-wave PAW DFT on slabs in VASP 6.6.1, with no zero-point terms. A learned potential proposed the structures, r²SCAN+rVV10 converged them, and any other method is a single point on those. This sort of step hasn't been checked against measurements. Where 17 of our saddles' energies from the gas were set against experiments, mostly for small molecules on silicon and metals, r²SCAN+rVV10 was off by 0.38 eV on average (70% of their mean size), and too low in 16. On the same structures the error was 0.30 eV (55%) in rev-vdW-DF2, 0.28 eV (51%) in RPBE. These checks, and any counts of repeated searches, are from calculations in our DFT code, another code. On our DFT code's structures for 81 cases, VASP's barriers and energies differed from that code's by a mean 0.016 eV in r²SCAN+rVV10 (1.4% of their mean size), by 0.009 eV or less in HSE06-D3(BJ) and RPBE (under 1%), and by 0.031 eV in rev-vdW-DF2 (3%). In the 38 quickest of 64 cases that were repeated whole, r²SCAN+rVV10's values differed by a median 0.013 eV (1%). But three of those searches ended with another path or site, and had values up to fourfold, or 1.5 eV, apart. RPBE has no dispersion term, so can put a state that dispersion binds, as it does a large adsorbed molecule, far too high. The methods' agreement is therefore also counted without it. A value “on a cluster” is a hybrid's on the slab, corrected to the named method on a cluster that is cut from it, and so isn't independent of that hybrid's."}, {"for": ["α-cristobalite SiO₂(101) with 4.9 single silanols per nm²", "β-Si₃N₄(0001) with 6.0 NH₂ and 6.0 NH per nm²"], "about": "Plane-wave PAW DFT on slabs in VASP 6.6.1, with no zero-point terms. A learned potential proposed the structures, r²SCAN+rVV10 converged them, and any other method is a single point on those. This sort of step missed our check against measurements. Against 4 measured apparent activation energies, of silanes with silica's OH and of water with Al–CH₃, with zero-point terms added, r²SCAN+rVV10 was off by 0.27 eV on average (31% of their mean size), and too low in 2. On the same structures the error was 0.26 eV (30%) in HSE06-D3(BJ), 0.28 eV (33%) in rev-vdW-DF2, 0.48 eV (56%) in RPBE. Of 5 differences over 0.3 eV between those cases, r²SCAN+rVV10 had the right sign in 3, and was off by 0.45 eV (55%) on average. One reference was measured in supercritical CO₂, and one is our slope through two measured rates. No barrier of a metal precursor, or on a nitride, was checked. As a rough test of energies, one molecule's ligand exchanges in r²SCAN+rVV10 released this share of a whole cycle's measured heat, which includes the film's condensation: 72% for Al₂O₃. These checks, and any counts of repeated searches, are from calculations in our DFT code, another code. On our DFT code's structures for 81 cases, VASP's barriers and energies differed from that code's by a mean 0.016 eV in r²SCAN+rVV10 (1.4% of their mean size), by 0.009 eV or less in HSE06-D3(BJ) and RPBE (under 1%), and by 0.031 eV in rev-vdW-DF2 (3%). In the 38 quickest of 64 cases that were repeated whole, r²SCAN+rVV10's values differed by a median 0.013 eV (1%). But three of those searches ended with another path or site, and had values up to fourfold, or 1.5 eV, apart. RPBE has no dispersion term, so can put a state that dispersion binds, as it does a large adsorbed molecule, far too high. The methods' agreement is therefore also counted without it. A value “on a cluster” is a hybrid's on the slab, corrected to the named method on a cluster that is cut from it, and so isn't independent of that hybrid's."}], "members": [{"member": "AlN(10-10), with one NH₂ on each top Al and one H on each top N", "note": "Its own record lists a doubt.", "r²SCAN+rVV10": -2.65, "HSE06-D3(BJ)": -2.75, "rev-vdW-DF2": -2.45, "RPBE": -1.46}, {"member": "Si(100)-(2×1), with one H on each dimer atom", "note": "Its own record lists a doubt.", "r²SCAN+rVV10": -0.99, "HSE06-D3(BJ)": -1.2, "rev-vdW-DF2": -1.04, "RPBE": -0.46, "ωB97M-V on a cluster": -0.99}, {"member": "hydroxylated α-Al₂O₃(0001), with 15.3 bridging OH per nm²", "r²SCAN+rVV10": -3.03, "HSE06-D3(BJ)": -3.11, "rev-vdW-DF2": -2.81, "RPBE": -1.6}, {"member": "α-cristobalite SiO₂(101) with 4.9 single silanols per nm²", "r²SCAN+rVV10": -2.97, "HSE06-D3(BJ)": -2.89, "rev-vdW-DF2": -2.77, "RPBE": -1.85}, {"member": "β-Si₃N₄(0001) with 6.0 NH₂ and 6.0 NH per nm²", "note": "In RPBE another of its products lies lower.", "r²SCAN+rVV10": -1.88, "HSE06-D3(BJ)": -1.89, "rev-vdW-DF2": -1.7, "RPBE": -0.77}], "agreement": {"margin": 0.03, "all methods but RPBE and ωB97M-V on a cluster": {"on_each_member's_sign": {"agree": 5, "disagree": 0}, "on_each_pair's_order": {"agree": 10, "disagree": 0}}, "all methods": {"on_each_member's_sign": {"agree": 5, "disagree": 0}, "on_each_pair's_order": {"agree": 9, "disagree": 1}}, "HSE06-D3(BJ) against r²SCAN+rVV10": {"on_each_member's_sign": {"agree": 5, "disagree": 0}, "on_each_pair's_order": {"agree": 10, "disagree": 0}, "mean_difference": -0.064, "mean_absolute_difference_as_percent_of_the_mean_size": 4.2, "mean_absolute_difference_in_changes_between_members_as_percent_of_their_mean_size": 13.0}, "rev-vdW-DF2 against r²SCAN+rVV10": {"on_each_member's_sign": {"agree": 5, "disagree": 0}, "on_each_pair's_order": {"agree": 10, "disagree": 0}, "mean_difference": 0.15, "mean_absolute_difference_as_percent_of_the_mean_size": 7.4, "mean_absolute_difference_in_changes_between_members_as_percent_of_their_mean_size": 10.8}, "RPBE against r²SCAN+rVV10": {"on_each_member's_sign": {"agree": 5, "disagree": 0}, "on_each_pair's_order": {"agree": 9, "disagree": 1}, "mean_difference": 1.08, "mean_absolute_difference_as_percent_of_the_mean_size": 46.7, "mean_absolute_difference_in_changes_between_members_as_percent_of_their_mean_size": 36.4}}}]}